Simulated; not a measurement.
{"formula": "Na3Nd2DyTe6", "space_group": "C2/m", "property": "relaxed structure and formation energy", "method": {"name": "r²SCAN+rVV10", "program": "our DFT code"}, "notes": ["A learned potential took the relaxation's first steps, and DFT finished it. No distortion of lower symmetry was looked for, except any that an order of spins or orbitals brings, so the crystal may be unstable against one.", "The values with spin–orbit coupling rest on a further run, with no atom moved. All the others leave it out. In our tests on six compounds, our DFT code and VASP differed by 0.01 eV per atom on average in the coupling's effect on the formation energy.", "The hull is built from a list of measured and predicted phases of these elements, in the same method. Most of those were relaxed by a learned potential and then loosely by DFT, which in a few left the potential's cell as it was.", "A label such as Na1 counts that element's sites, in the structure's order.", "The formation energy is relative to bcc Na, double hcp Nd, hcp Dy (taken without spin, though weak 5d moments would lower that metal by about 20 meV per atom in r²SCAN with 4f frozen) and trigonal Te.", "Our list of phases has no other structure of this formula, so none was compared.", "Nd and Dy are calculated as trivalent, with their 4f electrons held in the core, so those moments and levels are left out. Their PAW files are pslibrary's, regenerated with an added f projector that was set by agreement with VASP.", "Holding 4f in the core leaves false steps in formation energy from one lanthanide to the next. The energy above the hull mostly cancels these steps. A frozen 4f shell overstates the lanthanides' contraction. In our r²SCAN tests against measured cells, insulators' volumes were typically 2% too large with Pr or Nd and 1 to 2% too small with Dy to Tm, against 0.5% too large with Y, La or Lu.", "The gap in r²SCAN+rVV10 is typically 20 to 30% too narrow, by our tests.", "With spin–orbit coupling a gap in r²SCAN+rVV10 is usually too narrow, so it needn't be nearer the real one than the gap without.", "Its values with spin–orbit coupling are our DFT code's without it, plus the changes that VASP finds in r²SCAN, since our DFT code can't add it with our PAW files that hold 4f electrons in the core."], "structure": {"cell": {"a": 7.747, "b": 13.419, "c": 7.869, "beta": 109.17}, "sites": [["Na", "2a", 0, 0, 0], ["Na", "4g", 0, 0.3309, 0], ["Nd", "4h", 0, 0.1663, 0.5], ["Dy", "2d", 0, 0.5, 0.5], ["Te", "4i", 0.2549, 0, 0.7405], ["Te", "8j", 0.2429, 0.3372, 0.7405]], "relaxed_in": "r²SCAN+rVV10", "before_relaxation": {"source": "a calculated one from the Alexandria database", "space_group": "C2/m", "cell": {"a": 7.808, "b": 13.527, "c": 8.009, "beta": 108.99}, "sites": [["Na", "2a", 0, 0, 0], ["Na", "4g", 0, 0.331, 0], ["Nd", "4h", 0, 0.1663, 0.5], ["Dy", "2d", 0, 0.5, 0.5], ["Te", "4i", 0.2534, 0, 0.7368], ["Te", "8j", 0.2418, 0.337, 0.7368]]}}, "values": {"formation_energy_eV_per_atom": -1.574, "energy_above_hull_meV_per_atom": 2, "band_gap_eV": 1.39, "gap_is_direct": false, "least_direct_gap_eV": 1.94, "density_g_per_cm3": 5.53, "volume_Å3_per_atom": 32.19, "magnetic_order_without_4f_moments": "none", "formation_energy_with_spin_orbit_eV_per_atom": -1.56, "band_gap_with_spin_orbit_eV": 1.09, "least_direct_gap_with_spin_orbit_eV": 1.83, "dimensions_of_bonding": 3, "is_polar": false, "nearest_neighbours_Å": {"Dy–Te": 3.09, "Nd–Te": 3.16, "Na–Te": 3.2}, "neighbours": {"Na1": "6 Te (4 at 3.20 and 2 at 3.27 Å) [NaTe₆ octahedron, angles 86 to 94°]", "Na2": "6 Te (2 at 3.20, 2 at 3.22 and 2 at 3.25 Å) [NaTe₆ octahedron, angles 86 to 93°]", "Nd": "6 Te (2 at 3.16 and 4 at 3.17 Å) [NdTe₆ octahedron]", "Dy": "6 Te at 3.09 Å [DyTe₆ octahedron]", "Te1": "1 Dy at 3.09 Å, 2 Nd at 3.16 Å and 3 Na (2 at 3.22 and 1 at 3.27 Å)", "Te2": "1 Dy at 3.09 Å, 2 Nd at 3.17 Å and 3 Na (2 at 3.20 and 1 at 3.25 Å)"}, "lowest_mixture_of_other_formulas": [{"formula": "NaNdTe2", "space_group": "R-3m", "share_of_atoms": 0.667, "formation_energy_eV_per_atom": -1.579, "structure_is_by_analogy": true}, {"formula": "NaDyTe2", "space_group": "R-3m", "share_of_atoms": 0.333, "formation_energy_eV_per_atom": -1.569, "structure_is_by_analogy": true}], "energy_above_that_mixture_meV_per_atom": 2}, "notes_on_the_results": {"notes": ["Through its 6 Te, each Na shares edges with 6 Na, 4 Nd and 2 Dy, and corners with 4 Nd and 2 Dy. Through its 6 Te, Nd shares edges with 6 Na, 3 Nd and 3 Dy, and corners with 6 Na. Through its 6 Te, Dy shares edges with 6 Na and 6 Nd, and corners with 6 Na.", "No moments survive from a start with parallel spins.", "The band gap is indirect, from Γ to the zone-boundary point k = (0, 1, 0). The least direct gap lies at the zone-boundary point k = (0.5, 0.5, −0.5). Here k is in the reciprocal axes of the conventional cell.", "In VASP's r²SCAN, the gap with spin–orbit coupling is 1.12 eV, against 1.42 eV without it. Its band edges weren't searched for again with spin–orbit coupling, so its gap with that may be too wide."], "on_the_method": {"known_error": "On compounds with a large volume per atom in our tests, it missed measured formation enthalpies by 0.06 eV per atom and volumes by 1.7% on average. Its competing phases and elements may have used any of our builds. Put on one zero, their energies agreed within 0.13 meV per atom in nine of ten, but about one magnetic run in fifty ended in another state."}}, "run_times": {"relaxation_and_ground_state": ["The learned potential PET-OMat, first guess at the structure, which DFT may not use (12 atoms): 13 s on 4 vCPUs (AMD EPYC).", "Our DFT code, r²SCAN+rVV10 single point (12 atoms, 3×3×3 k-mesh, spin-polarised): 18 s on 4 vCPUs (Intel Xeon).", "Our DFT code, r²SCAN+rVV10 single point (12 atoms, 96 k-points): 8 s on 16 vCPUs (Intel Xeon).", "Our DFT code, r²SCAN+rVV10 relaxation (12 atoms, 3×3×3 k-mesh, 5 steps): 11 s on 16 vCPUs (Intel Xeon).", "Our DFT code, r²SCAN+rVV10 single point with band energies, 2 runs (12 atoms, 3×3×3 k-mesh): 11 s (bands at 52 k-points) and 18 s (bands at 80 k-points) on 16 vCPUs (Intel Xeon).", "Our DFT code, r²SCAN+rVV10 single point with band energies (12 atoms, 3×3×3 k-mesh, bands at 11 k-points): 32 s on 4 vCPUs (Intel Xeon)."]}}